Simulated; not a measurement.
{"formula": "Ba3Ga3N5", "space_group": "C2/c", "property": "surface energy and band edges", "of": {"face": "(2 0 -1)", "termination": "Ba, with N at 0.17 Å beneath it as cut"}, "method": {"name": "r²SCAN on a slab", "program": "dft"}, "notes": ["The cut parts a slightly buckled plane of atoms, and a face that ends in the whole plane can have very different values.", "The cut breaks 12.2 Ba–N (2.68 to 3.10 Å) and 6.1 Ga–N (1.97 to 2.05 Å) bonds per nm², for the two new faces together.", "The slab is bare and stoichiometric. A learned potential (PET-OMat) chose its cut and starting positions, from which r²SCAN relaxed it, with its middle held.", "The remaining notes are on the crystal's structure and ground state.", "The gap in r²SCAN is typically 20 to 30% too narrow, by our tests."], "caution": "Some of these results are doubtful; see the notes after them.", "values": {"surface_energy_J_per_m2": null, "ionisation_energy_eV": null, "electron_affinity_eV": null}, "structure": {"cell": {"a": 16.783, "b": 8.333, "c": 11.651, "beta": 109.81}, "sites": [["Ba", "4e", 0, 0.1554, 0.25], ["Ba", "4e", 0, 0.6617, 0.25], ["Ba", "8f", 0.189, 0.4096, 0.3841], ["Ba", "8f", 0.206, 0.1248, 0.8374], ["Ga", "8f", 0.0793, 0.0675, 0.9984], ["Ga", "8f", 0.0796, 0.4355, 0.0568], ["Ga", "8f", 0.0977, 0.245, 0.5497], ["N", "8f", 0.0302, 0.3987, 0.4211], ["N", "8f", 0.0446, 0.0743, 0.617], ["N", "8f", 0.137, 0.2682, 0.0031], ["N", "8f", 0.1514, 0.1033, 0.4612], ["N", "8f", 0.1564, 0.4079, 0.6735]], "relaxed_in": "r²SCAN", "starting_structure": "a measured one from the Crystallography Open Database", "slab": {"atoms": 88, "thickness_A": 15.6, "surface_cell": {"a": 8.33, "b": 12.54, "gamma": 70.6}}}, "ground_state": {"method": "r²SCAN", "program": "dft", "energy_above_hull_meV_per_atom": 8, "magnetic_order": "none"}, "notes_on_the_results": {"notes": ["More than 3.5 Å below the face, neighbouring atoms move 0.5 Å against each other as the slab relaxes, so it may no longer be a piece of this crystal. So its figures are unreliable, and none is given as a value.", "The remaining notes are on the crystal's structure and ground state.", "Learned potentials relaxed some other structures of this formula and put them higher, and DFT didn't calculate them, so one may still be lower."], "on_the_method": {"known_error": "None applies, since it gives no value."}}, "run_times": {"this_property": ["The learned potential PET-OMat, first guess at the structure, which DFT may not use (44 atoms): 12 s on 4 vCPUs (AMD EPYC).", "The learned potential PET-OMat, screening and relaxations of candidate slabs, 4 runs: from 1.9 min (at most 128 atoms, 1 face) to 9.4 min (at most 200 atoms, 8 faces) on 16 vCPUs, summing to 21 min.", "r²SCAN relaxation in a fixed cell (88 atoms, 4 k-points, cell with vacuum, 5 steps): 5 s on one H100 GPU.", "r²SCAN relaxation in a fixed cell, 7 runs (cell with vacuum): from 24 s (44 atoms, 4 k-points, 6 steps) to 9.6 min (176 atoms, 15 k-points, 6 steps) on 16 vCPUs, summing to 17 min.", "r²SCAN single point, 3 runs: from 53 s (44 atoms, 24 k-points) to 2.6 min (88 atoms, 6 k-points, cell with vacuum) on 4 vCPUs (Intel Xeon 6975P-C), summing to 4.9 min.", "r²SCAN single point, 13 runs: from 11 s (44 atoms, 4 k-points, cell with vacuum) to 8.8 min (176 atoms, 28 k-points, cell with vacuum) on 16 vCPUs (AMD EPYC), summing to 22 min.", "r²SCAN single point with band energies, 4 runs: from 8 s (44 atoms, 15 k-points, bands at 1 k-point) to 16 min (176 atoms, 28 k-points, bands at 14 k-points, cell with vacuum) on 16 vCPUs (AMD EPYC), summing to 21 min.", "HSE06 single point with band energies (44 atoms, 15 k-points, bands at 1 k-point): 39 s on 32 vCPUs (AMD EPYC).", "HSE06 single point, 3 runs (cell with vacuum): from 49 s (44 atoms, 4 k-points) to 13 min (88 atoms, 6 k-points) on 16 vCPUs (AMD EPYC), summing to 17 min.", "Together these used 27 vCPU-hours and 5 s of an H100.", "These runs were for 4 cuts of its faces together."]}}